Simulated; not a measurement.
{"formula": "BaCo2Ga9", "space_group": "P6/mmm", "property": "optical response and colour of a metal", "method": {"name": "r²SCAN", "program": "dft", "known_error": "In our tests on 21 metals, its reflectance near 633 nm missed the measured one by 4 percentage points in the median, but by 19 to 28 in copper, TiN and AuAl₂, and in an earlier test by 38 in VN."}, "notes": ["The spectrum is that of independent particles, without local fields or spin–orbit coupling. The free electrons' damping isn't calculated, but taken as 0.1 eV. The transitions between bands are smeared by 0.1 eV, and their lifetimes, which would smooth peaks and dips, are left out.", "A reflectance is a flat surface's at normal incidence, and the colour is that of its mirror reflection in daylight. They and ε are means over polarisations. The film is free-standing and has that mean ε, and the sunlight is AM1.5G. The sphere is far smaller than the wavelength, and a value for a range is a mean over photon energy. The dip is the lowest clear local minimum from 390 to 750 nm, and its place is only rough.", "The lowest plasmon is taken as the first energy at which ε₁ rises through zero with an ε₂ under 2, or under 5 if that zero is sharp. The strongest peak of energy loss can lie far higher. Over 8 eV ε₁ often grazes zero, so the plasmon can be many eV wide, and another zero could have counted. Its energy hasn't been tested against measurement."], "structure": {"cell": {"a": 7.838, "c": 3.946}, "sites": [["Ba", "1a", 0, 0, 0], ["Co", "2c", "1/3", "2/3", 0], ["Ga", "3f", 0.5, 0, 0], ["Ga", "6m", 0.2122, 0.4244, 0.5]], "relaxed_in": "r²SCAN", "starting_structure": "a calculated one, made by putting other elements into a structure from the Materials Project or the Crystallography Open Database and relaxing it with the learned potential PET-OMat"}, "values": {"unscreened_plasma_energy_of_free_electrons_eV": 3.26, "least_unscreened_plasma_energy_over_polarisations_eV": 2.93, "polarisation_of_plasmon_and_onset": "along c", "lowest_plasmon_eV": 13.47, "interband_onset_eV": null, "reflectance_percent": {"450 nm": 57, "550 nm": 61, "633 nm": 63, "650 nm": 63}, "permittivity_at_633_nm": {"ε1": -2.0, "ε2": 36}, "dip_in_reflectance": {"wavelength_nm": 420, "reflectance_percent": 56}, "interband_ε2": {"0.5 eV": 13, "0.75 eV": 12, "1 eV": 21, "1.25 eV": 31, "1.5 eV": 46, "2 eV": 34, "3 eV": 21, "5 eV": 9.4}, "plasmonic_quality_−ε1/ε2_at_633_nm": 0.06, "colour_CIELAB": {"L*": 83, "a*": 0, "b*": 4, "C*": 4}, "sunlight_absorbed_by_an_opaque_piece_percent": 41, "daylight_through_a_10_nm_film_percent": 15, "width_of_hyperbolic_range_eV": 0.0, "absorption_of_a_small_sphere_in_water_um2_per_um3": {"400 to 700 nm": 10, "700 to 1350 nm": 2.3}, "mean_interband_ε2_from_800_to_2500_nm": 24}, "ground_state": {"method": "r²SCAN", "program": "dft", "energy_above_hull_meV_per_atom": 0, "magnetic_order": "none"}, "notes_on_the_results": {"notes": ["The free electrons' plasma energy is 3.26 eV (2.9 across c and 3.8 along c). The plasmon is given for light polarised along c, where the crystal conducts best. That polarisation's ε₁ first rises through zero at 0.83 eV, but with an ε₂ of 14 that is too damped to count as a plasmon. The lowest zero that is sharp, or has little loss, is the plasmon at 13.47 eV.", "Up to 8 eV, the mean ε₂ of the transitions between bands has a local peak of 52 at 1.6 eV. For light polarised along c, the ε₂ of the transitions between bands is already over 1 at 0.3 eV, the lowest energy that is looked at, so no onset is given. A clear window, in which it stays under 1 just above the plasmon, is looked for only where the plasmon lies under 5 eV.", "At 633 nm, by axis, ε is −9.7 + 42i across c and 13 + 24i along c. Depending on the polarisation, it reflects 69% across c and 52% along c, a contrast of 17 points.", "The absorption of a small sphere of it in water has no strong, clear peak between 0.5 and 5 eV, but rises to 50 μm² per μm³ by 5 eV. The sphere's plasmon needs ε₁ near −3.5 and a small ε₂.", "From 1.76 eV to 3.11 eV, ε₁ is negative for one polarisation and positive for another, and that is the widest of several such stretches. But to count as hyperbolic it has to be larger in size than ε₂ in both, and no such range is 0.05 eV wide. Within that stretch it comes nearest at 2.36 eV, where ε is −9.2 + 25i across c and 12 + 22i along c."]}, "run_times": {"this_property": ["r²SCAN single point with independent-particle optics (12 atoms, 396 k-points, 158 bands, k·p interpolation between the k-points): 2.0 min on 4 vCPUs (AMD EPYC)."]}}